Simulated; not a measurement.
{"title": "Selective deposition: MoOCl₄ [tetrachlorooxomolybdenum] on a layer of the inhibitor SiMe₂(NMe₂)₂ [bis(dimethylamino)dimethylsilane] on amorphous SiO₂ with 4.1 OH per nm²", "layer": {"each_molecule_binds_by": "SiMe₂(NMe₂)₂ + H* → SiC₄H₁₂N* + C₂H₇N", "molecules_in_the_full_cell": 3, "molecules_per_nm2": 2.1, "note": "The layer is taken as given here, whether or not it would form and last at a process's temperature."}, "notation": "A star marks what is bound to the surface, and an inhibitor's group is written as its formula in square brackets.", "series": [{"series": "Selective deposition: MoOCl₄ [tetrachlorooxomolybdenum] on a layer of SiMe₂(NMe₂)₂ [bis(dimethylamino)dimethylsilane] on each surface", "what_changes": "the surface"}, {"series": "Selective deposition: each precursor on a layer of SiMe₂(NMe₂)₂ [bis(dimethylamino)dimethylsilane] on amorphous SiO₂ with 4.1 OH per nm²", "what_changes": "the precursor"}, {"series": "Selective deposition: MoOCl₄ [tetrachlorooxomolybdenum] on a layer of each inhibitor on amorphous SiO₂ with 4.1 OH per nm²", "what_changes": "the inhibitor"}], "method": {"slab": "The slab was cut from a glass that the learned potential PET-MAD-S 1.6 quenched from the melt, and that r²SCAN+rVV10 relaxed to zero stress. Its lower part is held, and the cut bonds there are capped with H or OH. That potential chose which silanols to condense, and annealed the top, and r²SCAN+rVV10 then chose among several forms. Learned potentials proposed the layer's packing. For this record DFT relaxed all but the 34 held atoms of the slab's 152 (Si₃₂C₁₂H₄₅N₃O₆₀), in a periodic cell of 12.05 by 12.04 Å at 91° (1.45 nm²) that is 27.5 Å high. Those atoms and that height are the full layer's.", "dft": "Plane-wave PAW DFT, with a cutoff of 540 eV (around which the plane waves fade out), the Γ point alone, Gaussian smearing of 0.01 eV and a dipole correction. Each gas is one molecule in a box, at the same cutoff. Structures were converged on r²SCAN+rVV10's own forces, to 0.05 eV/Å, or at worst 0.1, unless a doubt says otherwise, by our optimiser, in which a learned potential only chooses the next point. Each energy is then a single point with a search for lower electronic states, magnetic ones included. The values in HSE06-D3(BJ), optB88-vdW and rev-vdW-DF2 are such single points on r²SCAN+rVV10's structures, and not those methods' own minima or saddles.", "search": "The structures were proposed by the potential PET-MAD (PET-MAD-S 1.6, learned from r²SCAN without spin), with D3(BJ) added. For binding, the whole precursor was dropped on the layer from up to 32 starts, and the lowest were briefly annealed with the layer. A reaction's own start counts as bound too, unless the potential's way in to it has a hump that would hinder it. A lower start behind such a hump is noted, or listed as a reaction if it binds by over 1.8 eV. Each search's energies count from the lowest, in DFT, of a few forms of the layer alone, among them any lower one that it had itself made. These reactions were searched, unless a note says otherwise: the sort that is fastest on the clean face and up to two others, at the roomiest places that the layer leaves, and the likeliest of a few sorts of attack on the inhibitor. For each, the precursor was lowered into the layer from up to 32 starts, held with its bonds half made, and annealed. The lowest structures were climbed to saddles, or scanned along those bonds. Where the top was low, the precursor was also drawn back out by stages, to look for a higher point on its way in. DFT then converged the best path's top and its products, but didn't follow the path between them. A saddle has a negative curvature in DFT along the reacting bonds, and may have soft unstable motions besides. Where none was reached, the top is a structure that springs held, without the springs' energy, which can lie above or below the true saddle. Where the way in has a top too, the values are for the one whose free energy at 500 K is estimated to be higher, and each rate takes whichever is higher by its own method and temperature. A second learned potential also annealed some of the best structures, and its structure is used where DFT found that clearly lower. A lower pose or path, or another reaction altogether, may exist.", "states": "All of these are r²SCAN+rVV10's, unless a key names another method. An atom's number is its place in the cell, and a bonded neighbour is any atom within about 1.3 times the sum of the covalent radii, which at a saddle can be a mere contact. Energies count from the surface before the step, with any arriving gas far away. Atoms' moments are Hirshfeld's. A slab's gap and edges are those of the whole thin slab at its k-points, surface states and underside included, so they aren't the material's own. The dipole is the whole cell's, and is positive where its positive end is on top. The room above a site is the mean distance to the inhibitors' nearest heavy atom from points 1.5, 3 and 4.5 Å above it, each counted up to 6 Å. Positions are those of the precursor and the atoms that hold it, with the vacuum along +z.", "rates": "Rates are by transition-state theory, from each named method's energies on r²SCAN+rVV10's structures, with a value for each temperature. The spread is the range of the methods' logarithms. rev-vdW-DF2 and optB88-vdW are close kin, so their agreement shows little. Gases are ideal, with their translation, rigid rotation, symmetry number and spin. Calculated vibrations are r²SCAN+rVV10's harmonic ones, of the whole molecule and of the surface's light atoms that it engages. A small imaginary one counts as real, and any under 50 cm⁻¹ is raised to that. Vibrations from the clean face are r²SCAN+rVV10's harmonic ones for the same sort of state without the inhibitor, so they leave out any entropy that crowding takes. Estimated vibrations come from a rule of ours, which turns a gas's rigid motions into soft vibrations and is fitted to calculated ones, so their prefactors are only typical ones. On 919 calculated states, most of them outside that fit, it misses the free energy's thermal part by 12% on average (about 13-fold in a rate at 280 °C), and by far more with bulky ligands, so it's shifted to match a like calculated state where there is one. Every site is taken to cover 0.2 nm², to match the calculated one, to ignore its neighbours and to trap each molecule that strikes it while it's empty. Desorption follows from that by detailed balance. “At once” marks a constant over kT/h, about 10¹³ s⁻¹, where this theory fails and no spread is given. A reaction's rate is how fast an unreacted site is converted for good, if that were its only reaction. A product can fall back until its by-product leaves, or until a further step uses it up, which is assumed to take a second. Only the time that a site spends unreacted is counted, so a rate can exceed that step's. The rate includes the wait for a molecule, so it can't exceed the collisions, and methods that all reach that limit may still differ on the barrier. Tunnelling, other conformers and a weakly bound molecule's free gliding are left out, so the spread isn't the whole error. These are single steps on an ideal face, and not rates of growth."}, "known_errors": ["This method's transition states missed our check against measurements: r²SCAN+rVV10 put 18 of 19, mostly of small molecules on silicon and metals, lower against the gas than experiments do, and was off by 0.38 eV on average (76% of their mean size, or 3.7 decades in a rate at 250 °C), and rev-vdW-DF2 by 0.30 eV (59%). A second check judged r²SCAN+rVV10's mean errors by pass marks that we fixed beforehand. Its measurements are mostly of small molecules, and its desorptions mostly of weakly bound ones, near 200 K. The 55 free-energy barriers to desorption from metals were 22% off, mostly too high, which passes, but is no better than guessing one value for all (rev-vdW-DF2 was 30% off, mostly too low, and misses). Without Au and Ag r²SCAN+rVV10's error is 32%, which would miss. The 31 on bare oxides and graphite were 18% off, which passes (rev-vdW-DF2 was 29% off, and misses). The 20 prefactors of desorption were 1.5 decades off, mostly too high, which only just passes, but is no better than guessing one value for all. The 16 free-energy barriers to a first reaction on metals were 26% off, mostly too low, which misses (rev-vdW-DF2 was 26% off, mostly too low, and misses). The 14 free-energy barriers to a layer's decomposition on metals were 51% off, mostly too high, which misses, and is no better than guessing one value for all (rev-vdW-DF2 was 50% off, and misses). The worst was four times too high, in a perfect layer that left its fragments no free site, and 3 more layers gave no value. The 10 chances that a precursor reacts at a collision were 4.2 decades off, too high in 8, which misses, and is no better than guessing one value for all (rev-vdW-DF2 was 4.0 decades off, too high in 8, and misses). About half of those references are our estimates from the dose that saturates a face, whereas the calculation is for its best site. The 12 chances that H₂ or CH₄ reacts at a collision with a metal were 1.6 decades off, too high in 12, which passes (rev-vdW-DF2 was 1.0 decades off, too high in 10, and passes). The 43 full layers' densities were 27% off, which misses. On metals the outcome was right for 42 of 43 molecules that react on heating, and 18 of 27 that leave whole, which misses. Another 5 of its slowest cases hadn't ended. No rate was checked for a precursor of Mo, Ru or Hf, on a native oxide, or for any precursor on a layer.", "The layer is one packing in a small periodic cell, on an ideal slab, and a missing molecule repeats in every cell. A real layer has a range of gaps, and boundaries and dirt, and can spread aside to make room. A co-reactant can also change it, as by hydrolysing a silane's remaining ligands. So these numbers don't say whether a real film grows. No barrier in a layer has been checked against a measurement.", "Forty cases on layers were searched again, from another seed and with twice the effort. In r²SCAN+rVV10, 76 bound states moved by 0.06 eV on average (5% of the binding), and three were lower by 0.2 to 0.9 eV. 126 reactions' tops moved by 0.15 eV (13% of their mean distance from the gas's level): 12 were lower by 0.2 to 1.3 eV, and 14 higher by 0.2 to 1.0. So the fastest rate at 250 °C moved over a hundredfold on 17 of 75 faces. Both searches share their potentials and their rules for sites, and can miss the same path.", "Outside the rates, energies are electronic ones, extrapolated to no smearing, with no zero-point, thermal or entropy terms and no spin–orbit coupling. They hold for this slab and coverage, and the slab's size wasn't varied for this case.", "These are calculated steps on ideal slabs, and no forecast of whether or where a film grows, even where the methods agree. A rule that we built on such steps called 22 of 50 published cases of selective deposition rightly (44%), where always saying “no selectivity” gets 25.", "The SiO₂ slab isn't in its lowest form. The values here count from the slab as it was prepared, unless they say otherwise."], "doubts": ["This is one patch of 1.5 nm² of one glass, whose sites differ from each other and from other patches'. It has strained small rings, and hollows about 5 Å deep."], "on_the_full_layer": {"the_layer_alone": {"room_above_the_roomiest_site_Å": 3.6, "gap_eV": {"r²SCAN+rVV10": 3.87, "HSE06-D3(BJ)": 4.78}, "band_edges_from_the_vacuum_eV": {"r²SCAN+rVV10": {"highest_filled": -5.0, "lowest_empty": -1.13}, "HSE06-D3(BJ)": {"highest_filled": -5.66, "lowest_empty": -0.88}}, "dipole_e_Å": 0.12}, "binding": {"doubts": ["Some of these results are doubtful; see the notes after them."], "value": {"quantity": "adsorption energy of the whole precursor, which is negative where it binds", "eV": {"r²SCAN+rVV10": -0.87, "HSE06-D3(BJ)": -0.91, "optB88-vdW": -1.06, "rev-vdW-DF2": -0.81}, "agreement": "The slab's 4 methods with dispersion agree on the sign, and span 0.25 eV, or 29% of r²SCAN+rVV10's value."}, "held_by": "the charge that it has traded with the surface, with no bond or hydrogen bond, going by distances", "shortest_distances_Å": {"its O to the face's Si": 3.15}, "height_of_its_Mo_above_the_undisturbed_layer's_highest_heavy_atom_Å": 0.5, "bader_charge_of_the_bound_molecule_e": -0.51, "notes_on_the_results": {"doubts": ["The bound precursor is partly or wholly an ion, with no bond to the face or the layer. Such ions repel, so this binding holds only for about one to a cell, and doesn't show that they would fill the sites."]}}, "reactions": [{"sort": "exchange of its Cl with the face's O–H", "equation": "O–H* + MoOCl₄ → O–MoOCl₃* + HCl"}, {"sort": "an attack across the Si–O bond that anchors the inhibitor", "equation": "O–[C₄H₁₂NSi]* + MoOCl₄ → O–MoCl₄(O[C₄H₁₂NSi])*"}], "not_searched": ["The clean face's reaction O–H* + MoOCl₄ → O–MoCl₄(OH)* wasn't searched here."], "rates": {"celsius": [250, 400, 550], "gas_pressure_Pa": 10, "log10_collisions_with_a_site_per_second": [4.2, 4.1, 4.1], "the_whole_molecule": {"vibrations": "estimated", "entropy_of_adsorption_J_per_mol_K_at_400_C_and_1_bar": -166, "desorption": {"log10_prefactor_per_second_at_400_C": 16.6, "arrhenius_activation_energy_eV_at_400_C": {"r²SCAN+rVV10": 0.72, "rev-vdW-DF2": 0.67, "optB88-vdW": 0.91, "HSE06-D3(BJ)": 0.77}, "log10_rate_constant_per_second": {"r²SCAN+rVV10": [9.6, 11.2, 12.1], "rev-vdW-DF2": [10.1, 11.6, 12.5], "optB88-vdW": [7.7, 9.7, 11.0], "HSE06-D3(BJ)": [9.1, 10.8, 11.9], "spread": [2.4, 1.9, 1.5]}}, "log10_share_of_sites_taken_if_it_did_not_react": {"r²SCAN+rVV10": [-5.4, -7.1, -8.1], "rev-vdW-DF2": [-6.0, -7.5, -8.4], "optB88-vdW": [-3.6, -5.6, -6.9], "HSE06-D3(BJ)": [-5.0, -6.7, -7.8], "spread": [2.4, 1.9, 1.5]}}, "reactions": [{"equation": "O–H* + MoOCl₄ → O–MoOCl₃* + HCl"}, {"equation": "O–[C₄H₁₂NSi]* + MoOCl₄ → O–MoCl₄(O[C₄H₁₂NSi])*, where the inhibitor's group is in square brackets", "note": "By r²SCAN+rVV10 at 250 °C its product mostly falls back, so its rate rests on the assumed further step, and would be higher if that is quicker.", "vibrations": "estimated", "over_its_transition_state_from_the_bound_molecule": {"log10_prefactor_per_second_at_400_C": 11.8, "log10_rate_constant_per_second": {"r²SCAN+rVV10": [-7.3, -3.1, -0.3], "rev-vdW-DF2": [-9.6, -4.9, -1.8], "optB88-vdW": [-8.9, -4.3, -1.3], "HSE06-D3(BJ)": [-9.1, -4.4, -1.5], "spread": [2.3, 1.8, 1.5]}}, "log10_rate_per_site_per_second_if_it_were_the_only_reaction": {"r²SCAN+rVV10": [-13.7, -13.7, -13.8], "rev-vdW-DF2": [-15.6, -14.5, -14.4], "optB88-vdW": [-12.5, -12.3, -12.6], "HSE06-D3(BJ)": [-15.7, -15.3, -15.1], "spread": [3.2, 3.0, 2.5]}}]}}, "on_the_layer_with_one_molecule_missing": {"the_layer_alone": {"room_above_the_roomiest_site_Å": 5.0, "gap_eV": {"r²SCAN+rVV10": 3.87, "HSE06-D3(BJ)": 4.79}, "band_edges_from_the_vacuum_eV": {"r²SCAN+rVV10": {"highest_filled": -5.25, "lowest_empty": -1.38}, "HSE06-D3(BJ)": {"highest_filled": -5.95, "lowest_empty": -1.16}}, "dipole_e_Å": -0.1}, "binding": {"doubts": ["Some of these results are doubtful; see the notes after them."], "value": {"quantity": "adsorption energy of the whole precursor, which is negative where it binds", "eV": {"r²SCAN+rVV10": -0.78, "HSE06-D3(BJ)": -0.85, "optB88-vdW": -0.98, "rev-vdW-DF2": -0.64}, "agreement": "The slab's 4 methods with dispersion agree on the sign, and span 0.34 eV, or 44% of r²SCAN+rVV10's value."}, "held_by": "the charge that it has traded with the surface, with hydrogen bonding of its Cl to the face's H", "shortest_distances_Å": {"its Cl to the face's H": 2.18}, "height_of_its_Mo_above_the_undisturbed_layer's_highest_heavy_atom_Å": -1.0, "bader_charge_of_the_bound_molecule_e": -0.5, "notes": ["HSE06-D3(BJ)'s values are less sure, since the program warned of the bound precursor (gap may close)."], "notes_on_the_results": {"doubts": ["The bound precursor is partly or wholly an ion, with no bond to the face or the layer. Such ions repel, so this binding holds only for about one to a cell, and doesn't show that they would fill the sites.", "The search met a form of the layer that lies 0.30 eV below the one that it was given, and its energies count from that."]}}, "reactions": [{"sort": "exchange of its Cl with the face's O–H", "equation": "O–H* + MoOCl₄ → O–MoOCl₃* + HCl", "outcome": "DFT converged a saddle, which in the learned potential leads from the whole precursor to the products. On the way in between the inhibitors, the potential found no hump that lay above both its own top of the reaction and a level 1.1 eV under the gas.", "values": [{"quantity": "energy of the saddle, from the layer and the gas apart", "eV": {"r²SCAN+rVV10": 0.14, "HSE06-D3(BJ)": 0.22, "optB88-vdW": 0.09, "rev-vdW-DF2": 0.35}, "agreement": "The slab's 4 methods with dispersion agree on the sign, and span 0.26 eV, or 186% of r²SCAN+rVV10's value."}, {"quantity": "barrier, from the bound precursor to the saddle", "eV": {"r²SCAN+rVV10": 0.91, "HSE06-D3(BJ)": 1.07, "optB88-vdW": 1.07, "rev-vdW-DF2": 0.99}, "agreement": "The slab's 4 methods with dispersion span 0.16 eV, or 18% of r²SCAN+rVV10's value."}, {"quantity": "that top less the same reaction's on the clean face, each from its own reactants apart, in its own cell and at its own best site, which needn't be the same one", "eV": {"r²SCAN+rVV10": 0.43, "HSE06-D3(BJ)": 0.56, "optB88-vdW": 0.42, "rev-vdW-DF2": 0.55}, "agreement": "The slab's 4 methods with dispersion agree on the sign, and span 0.14 eV, or 33% of r²SCAN+rVV10's value."}, {"quantity": "reaction energy with all the products on the surface, from the layer and the gas apart", "eV": {"r²SCAN+rVV10": -0.39, "HSE06-D3(BJ)": -0.4, "optB88-vdW": -0.53, "rev-vdW-DF2": -0.24}, "agreement": "The slab's 4 methods with dispersion agree on the sign, and span 0.29 eV, or 74% of r²SCAN+rVV10's value."}, {"quantity": "reaction energy with its last product in the gas, from the layer and the gas apart", "eV": {"r²SCAN+rVV10": 0.02, "HSE06-D3(BJ)": -0.02, "optB88-vdW": -0.12, "rev-vdW-DF2": 0.1}, "agreement": "The slab's 4 methods with dispersion disagree on the sign, and span 0.22 eV."}], "notes": ["HSE06-D3(BJ)'s values are less sure, since the program warned of the reaction's top (gap may close)."], "states": [{"state": "the reaction's top", "energy_eV": 0.14, "lengths_Å": {"H93–Cl138": 1.47, "Mo136–O92": 2.1, "O92–H93": 1.33, "Mo136–Cl138": 2.89}, "height_of_its_Mo_above_the_undisturbed_layer's_highest_heavy_atom_Å": -1.7, "bonded_neighbours_Å": {"O92": "Si71 1.63, Mo136 2.10", "H93": "Cl138 1.47", "Mo136": "O137 1.65, O92 2.10, Cl141 2.29, Cl139 2.30, Cl140 2.32, Cl138 2.89", "Cl138": "H93 1.47, Mo136 2.89"}, "bader_charges_e": {"O92": -1.43, "H93": 0.5, "Mo136": 2.38, "Cl138": -0.57}, "moments_muB": {"cell": 0.0, "Mo136": -0.48, "N128": 0.27}, "gap_eV": {"r²SCAN+rVV10": 0.06, "HSE06-D3(BJ)": 0.24}, "dipole_e_Å": -0.26}, {"state": "the products on the surface", "energy_eV": -0.39, "lengths_Å": {"H93–Cl138": 1.31, "Mo136–O92": 1.92, "O92–H93": 3.54, "Mo136–Cl138": 3.32}, "height_of_its_Mo_above_the_undisturbed_layer's_highest_heavy_atom_Å": -1.5, "bonded_neighbours_Å": {"O92": "Si71 1.62, Mo136 1.92", "H93": "Cl138 1.31", "Mo136": "O137 1.65, O92 1.92, Cl139 2.28, Cl141 2.32, Cl140 2.34", "Cl138": "H93 1.31"}, "bader_charges_e": {"O92": -1.39, "H93": 0.39, "Mo136": 2.45, "Cl138": -0.41}, "moments_muB": {"cell": 0.0, "Mo136": 0.29, "N128": -0.21}, "gap_eV": {"r²SCAN+rVV10": 0.32, "HSE06-D3(BJ)": 0.59}, "dipole_e_Å": -0.39}, {"state": "the surface without what leaves", "energy_eV": 0.02, "lengths_Å": {"Mo136–O92": 1.91}, "height_of_its_Mo_above_the_undisturbed_layer's_highest_heavy_atom_Å": -1.7, "bonded_neighbours_Å": {"O92": "Si71 1.62, Mo136 1.91", "Mo136": "O137 1.65, O92 1.91, Cl139 2.31, Cl141 2.31, Cl140 2.32"}, "bader_charges_e": {"O92": -1.38, "Mo136": 2.44}, "moments_muB": {"cell": 0.0, "Mo136": 0.32, "N128": -0.19}, "gap_eV": {"r²SCAN+rVV10": 0.12, "HSE06-D3(BJ)": 0.37}, "dipole_e_Å": -0.35}], "positions_Å": {"the reaction's top": "Si71 10.28 0.69 14.51; O92 11.07 0.87 15.93; H93 10.42 1.48 16.91; Mo136 11.62 -0.58 17.34; O137 12.50 -1.50 16.29; Cl138 9.93 1.57 18.29; Cl139 13.24 0.90 18.07; Cl140 9.51 -1.48 17.00; Cl141 11.72 -1.70 19.33"}, "notes_on_the_results": {"doubts": ["The search met a form of the layer that lies 0.30 eV below the one that it was given, and its energies count from that."]}}, {"sort": "an attack across the Si–O bond that anchors the inhibitor", "equation": "O–[C₄H₁₂NSi]* + MoOCl₄ → O–MoCl₄(O[C₄H₁₂NSi])*"}], "not_searched": ["The clean face's reaction O–H* + MoOCl₄ → O–MoCl₄(OH)* wasn't searched here."], "rates": {"celsius": [250, 400, 550], "gas_pressure_Pa": 10, "log10_collisions_with_a_site_per_second": [4.2, 4.1, 4.1], "the_whole_molecule": {"vibrations": "estimated", "entropy_of_adsorption_J_per_mol_K_at_400_C_and_1_bar": -166, "desorption": {"log10_prefactor_per_second_at_400_C": 16.6, "arrhenius_activation_energy_eV_at_400_C": {"r²SCAN+rVV10": 0.63, "rev-vdW-DF2": 0.49, "optB88-vdW": 0.84, "HSE06-D3(BJ)": 0.7}, "log10_rate_constant_per_second": {"r²SCAN+rVV10": [10.5, 11.8, 12.7], "rev-vdW-DF2": [11.8, 12.9, "at once"], "optB88-vdW": [8.5, 10.3, 11.4], "HSE06-D3(BJ)": [9.8, 11.3, 12.3], "spread": [3.3, 2.6, null]}}, "log10_share_of_sites_taken_if_it_did_not_react": {"r²SCAN+rVV10": [-6.3, -7.7, -8.6], "rev-vdW-DF2": [-7.6, -8.8, -9.5], "optB88-vdW": [-4.3, -6.2, -7.4], "HSE06-D3(BJ)": [-5.6, -7.2, -8.2], "spread": [3.3, 2.6, 2.1]}}, "reactions": [{"equation": "O–H* + MoOCl₄ → O–MoOCl₃* + HCl", "vibrations": "calculated and from the clean face and estimated", "over_its_transition_state_from_the_bound_molecule": {"log10_prefactor_per_second_at_400_C": 12.9, "arrhenius_activation_energy_eV_at_400_C": {"r²SCAN+rVV10": 0.8, "rev-vdW-DF2": 0.88, "optB88-vdW": 0.96, "HSE06-D3(BJ)": 0.96}, "log10_rate_constant_per_second": {"r²SCAN+rVV10": [5.2, 6.9, 8.0], "rev-vdW-DF2": [4.5, 6.4, 7.6], "optB88-vdW": [3.7, 5.8, 7.1], "HSE06-D3(BJ)": [3.7, 5.7, 7.1], "spread": [1.5, 1.2, 0.9]}}, "log10_reverse_rate_constant_per_second": {"r²SCAN+rVV10": [8.0, 9.1, 9.9], "rev-vdW-DF2": [7.4, 8.6, 9.5], "optB88-vdW": [7.2, 8.5, 9.3], "HSE06-D3(BJ)": [7.1, 8.4, 9.3], "spread": [0.9, 0.7, 0.6]}, "desorption_of_its_by_product": {"log10_prefactor_per_second_at_400_C": 15.7, "arrhenius_activation_energy_eV_at_400_C": {"r²SCAN+rVV10": 0.34, "optB88-vdW": 0.34}, "log10_rate_constant_per_second": {"r²SCAN+rVV10": [12.3, 13.1, "at once"], "rev-vdW-DF2": [13.0, "at once", "at once"], "optB88-vdW": [12.4, 13.1, "at once"], "HSE06-D3(BJ)": [12.7, "at once", "at once"], "spread": [0.7, null, null]}}, "log10_chance_that_a_colliding_molecule_reacts_before_it_leaves": {"r²SCAN+rVV10": [-5.2, -4.9, -4.7], "rev-vdW-DF2": [-7.3, -6.5, -6.0], "optB88-vdW": [-4.8, -4.6, -4.4], "HSE06-D3(BJ)": [-6.1, -5.6, -5.2], "spread": [2.5, 1.9, 1.6]}, "log10_rate_per_site_per_second_if_it_were_the_only_reaction": {"r²SCAN+rVV10": [-1.1, -0.8, -0.6], "rev-vdW-DF2": [-3.1, -2.4, -1.9], "optB88-vdW": [-0.6, -0.5, -0.3], "HSE06-D3(BJ)": [-1.9, -1.5, -1.1], "spread": [2.5, 1.9, 1.6]}}, {"equation": "O–[C₄H₁₂NSi]* + MoOCl₄ → O–MoCl₄(O[C₄H₁₂NSi])*, where the inhibitor's group is in square brackets", "note": "By r²SCAN+rVV10 at 400 °C its product mostly falls back, so its rate rests on the assumed further step, and would be higher if that is quicker.", "vibrations": "estimated", "over_its_transition_state_from_the_bound_molecule": {"log10_prefactor_per_second_at_400_C": 12.9, "log10_rate_constant_per_second": {"r²SCAN+rVV10": [-8.6, -3.8, -0.8], "rev-vdW-DF2": [-8.0, -3.3, -0.3], "optB88-vdW": [-9.0, -4.1, -1.0], "HSE06-D3(BJ)": [-12.3, -6.7, -3.1], "spread": [4.3, 3.4, 2.8]}}, "log10_rate_per_site_per_second_if_it_were_the_only_reaction": {"r²SCAN+rVV10": [-15.0, -13.8, -13.7], "rev-vdW-DF2": [-15.6, -14.3, -14.0], "optB88-vdW": [-13.4, -12.4, -12.5], "HSE06-D3(BJ)": [-17.9, -15.0, -14.6], "spread": [4.5, 2.6, 2.1]}}]}}, "run_times": ["annealing of the layer with the learned potential PET-MAD and D3(BJ), 2 runs (135 to 152 atoms): 984 to 1,276 s each on 16 vCPUs (AMD EPYC).", "search for the precursor's poses on the layer with the learned potential PET-MAD and D3(BJ), 2 runs (141 to 158 atoms): 758 to 824 s each on 16 vCPUs (AMD EPYC).", "search for the precursor's reaction in the layer with the learned potential PET-MAD and D3(BJ), 4 runs (141 to 158 atoms): 2,025 to 3,292 s each on 16 vCPUs (AMD EPYC, Intel Xeon).", "r²SCAN+rVV10 relaxation of a molecule in the DFT code, with the learned potential PET-MAD choosing the steps, 2 runs (2 to 6 atoms): 15 to 19 s each on 8 vCPUs (AMD EPYC).", "r²SCAN+rVV10 single point of a molecule in the DFT code, with a search for lower electronic states, 2 runs (2 to 6 atoms): 16 to 23 s each on 8 vCPUs (AMD EPYC).", "r²SCAN+rVV10 relaxation, with the learned potential PET-MAD choosing the steps, 24 runs (135 to 158 atoms): 20 to 426 s each on 16 vCPUs (AMD EPYC, Intel Xeon).", "anneals by molecular dynamics, and relaxations with a learned potential, and not DFT, 8 runs (141 to 158 atoms): 109 to 154 s each on one shared H100.", "r²SCAN+rVV10 single point, with a search for lower electronic states, 24 runs (135 to 158 atoms): 67 to 796 s each on 16 vCPUs (AMD EPYC, Intel Xeon).", "r²SCAN+rVV10 search for a saddle in the DFT code, with the learned potential PET-MAD choosing the steps, 10 runs (141 to 158 atoms): 125 to 780 s each on 16 vCPUs (AMD EPYC).", "rev-vdW-DF2 single point, with a search for lower electronic states, 2 runs (135 to 152 atoms): 52 to 75 s each on 16 vCPUs (AMD EPYC, Intel Xeon).", "optB88-vdW single point, with a search for lower electronic states, 2 runs (135 to 152 atoms): 47 to 66 s each on 16 vCPUs (AMD EPYC).", "HSE06-D3(BJ) single point, with a search for lower electronic states (152 atoms): 16 s on one H200.", "rev-vdW-DF2 single point of a molecule in the DFT code, with a search for lower electronic states, 2 runs (2 to 6 atoms): 15 to 56 s each on 8 vCPUs (AMD EPYC, Intel Xeon).", "optB88-vdW single point of a molecule in the DFT code, with a search for lower electronic states, 2 runs (2 to 6 atoms): 11 to 19 s each on 8 vCPUs (AMD EPYC).", "HSE06-D3(BJ) single point of a molecule in the DFT code, with a search for lower electronic states, 2 runs (2 to 6 atoms): 14 to 29 s each on 8 vCPUs (AMD EPYC).", "rev-vdW-DF2 single points on 6 structures in the DFT code, with a search for lower electronic states, 2 runs (141 to 158 atoms): 934 to 1,017 s each on 16 vCPUs (AMD EPYC).", "optB88-vdW single points on 6 structures in the DFT code, with a search for lower electronic states, 2 runs (141 to 158 atoms): 882 to 1,049 s each on 16 vCPUs (AMD EPYC).", "HSE06-D3(BJ) single points on 6 structures in the DFT code, with a search for lower electronic states, 2 runs (141 to 158 atoms): 118 to 128 s each on one H200.", "r²SCAN+rVV10 force constants by finite differences in the DFT code, 4 runs (135 to 158 atoms): 291 to 1,086 s each on 16 vCPUs (AMD EPYC, Intel Xeon).", "r²SCAN+rVV10 force constants by finite differences in the DFT code (6 atoms): 155 s on 8 vCPUs (AMD EPYC).", "HSE06-D3(BJ) single point, with a search for lower electronic states (135 atoms): 17 s on one H100."]}